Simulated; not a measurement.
{"material": "amorphous Si₇₁Al₂₉ oxynitride with 31% N", "family": "silicate glasses and oxynitrides", "design": {"base": "Si", "second": "Al", "second_percent": 29, "third": null, "third_percent": 0, "fourth": null, "fourth_percent": 0, "nitrogen": 31}, "nominal_atomic_percent": {"Al": 11.13, "N": 19.1, "O": 42.52, "Si": 27.24}, "method": "The learned potential PET-MAD-S 1.6 cooled 6 melts of about 99 atoms (starting temperature 3800 to 4200 K) at 84 to 93 K/ps, with its pressure corrected to DFT's, to 45% of their starting temperature, and then to 300 K in a few ps. r²SCAN+rVV10 then relaxed each glass's atoms and volume at 0 K. Springs kept the hot anions from pairing. So fast a quench leaves more disorder than a real glass has, and the composition may really crystallise or unmix. VASP then calculated the cells in r²SCAN+rVV10 at one k-point, without spin. A cell counts as relaxed if no force is over 0.15 eV/Å. A learned potential proposes how the ions follow a strain or a field, and directions in which it slides are pinned. That can leave one cell's modulus a fifth too high. The moduli are Voigt's averages, an upper bound. Neighbours are counted within 1.32 times the cation's usual distance to its three nearest anions, and their means are over the cations. The mean bond length averages each kind of bond's median. The formation energy is from the elements' crystals and molecules, whose runs had their own cutoff and k-meshes, with no correction. The electrons' responses are plain r²SCAN's. The spectrum is of independent electrons on a finer mesh, with the empty bands raised by HSE06's shift. Tauc's line is fitted where α is 30,000 to 200,000 per cm, and no gap is given where it ends well below the cells' lowest transitions. The index is at 633 nm, from ε∞ in a finite field, with that spectrum's dispersion.", "check_against_measurements": {"summary": "Against measurements on dense films and bulk glasses of oxides and oxynitrides, this method's mean error, and its root-mean-square error in a change, were: density 1% low and 5% (45 cases); Young's modulus 18% low and 21% (29 cases); index 1% high and 3% (34 cases); dielectric constant κ 3% low and 37% (76 cases); Tauc gap 13% low and 23% (31 cases, and 1 with no value). Over amorphous materials of all sorts, they were 1% high and 2% for 50 bond lengths, and 1% high and 13% for 53 coordination numbers. No formation energy or thermal conductivity was compared.", "properties": {"density": {"bar": "met", "least_change_taken_as_resolved": "12%"}, "Young's modulus": {"bar": "missed, with an error in a change of 21% (23% among films), against a bar of 11% and 64% for predicting no change", "least_change_taken_as_resolved": "26%"}, "refractive index": {"bar": "missed, with an error in a change of 4.1% among films, against a bar of 3.5% and 19% for predicting no change", "least_change_taken_as_resolved": "7%"}, "dielectric constant κ": {"bar": "missed, with an error in a change of 37% (45% among films), against a bar of 15% and 90% for predicting no change", "least_change_taken_as_resolved": "45%"}, "Tauc gap": {"bar": "missed, with an error in a change of 23%, against a bar of 9% and 39% for predicting no change", "least_change_taken_as_resolved": "26%"}, "mean bond length": {"bar": "missed, with an error in a change of 2.7% among films, against a bar of 2% and 22% for predicting no change", "least_change_taken_as_resolved": "4%"}, "mean coordination number": {"bar": "missed, with an error in a change of 13% (15% among films), against a bar of 10% and 69% for predicting no change", "least_change_taken_as_resolved": "17%"}}}, "density_g_per_cm3": {"mean": 2.787, "standard_error": 0.022, "cells": 6}, "youngs_modulus_gpa": {"mean": 140.606, "standard_error": 4.222, "cells": 6}, "refractive_index": {"mean": 1.71, "standard_error": 0.008, "cells": 4}, "static_dielectric_constant": {"mean": 7.266, "standard_error": 0.723, "cells": 4}, "tauc_gap_ev": {"mean": 5.607, "standard_error": 0.096, "cells": 4}, "mean_coordination": {"mean": 4.11, "standard_error": 0.019, "cells": 6}, "mean_bond_length_angstrom": {"mean": 1.721, "standard_error": 0.003, "cells": 6}, "formation_energy_ev_per_atom": {"mean": -2.342, "standard_error": 0.006, "cells": 6}, "reuss_lower_bound_on_youngs_modulus_gpa": 131.401, "neighbours": {"Al": {"N": {"number": 1.47, "median_distance_angstrom": 1.87}, "O": {"number": 2.833, "median_distance_angstrom": 1.823}}, "N": {"Al": {"number": 0.851, "median_distance_angstrom": 1.87}, "Si": {"number": 2.237, "median_distance_angstrom": 1.724}}, "O": {"Al": {"number": 0.742, "median_distance_angstrom": 1.823}, "Si": {"number": 1.579, "median_distance_angstrom": 1.634}}, "Si": {"N": {"number": 1.574, "median_distance_angstrom": 1.724}, "O": {"number": 2.457, "median_distance_angstrom": 1.634}}}, "spectrum": {"note": "Near and below the gap it includes the defect states that so fast a quench leaves.", "photon_energy_ev": [4.6, 5.1, 5.6, 6.1, 6.6, 7.1, 7.6, 8.1, 8.6], "epsilon_2": [0.001, 0.015, 0.047, 0.109, 0.237, 0.47, 0.824, 1.195, 1.614]}, "notes_on_the_results": {"remarks": ["HSE06's highest filled and lowest empty levels at Γ, which may be a defect's, lie 4.51, 4.42, 5.04, 4.72 eV apart in the cells. It puts the six levels on each side of the gap 0.98 eV further apart, on average, than r²SCAN does.", "Tauc's line is fitted to the cells' mean r²SCAN spectrum of independent electrons, raised by that much, where α is 30,000 to 200,000 cm⁻¹. α first reaches 10,000 cm⁻¹ at 5.75 eV and 100,000 cm⁻¹ at 7.25 eV.", "The cells' own indices are 1.733, 1.697, 1.710, 1.699, and those cells' mean density is 2.778 g/cm³."]}, "run_times": ["melt and quench on the learned potential PET-MAD-S 1.6 (with VASP's single points, to correct its pressure), 6 runs (99 atoms): 6,253 to 10,341 s each on 4 vCPUs (AMD EPYC).", "r²SCAN+rVV10 relaxation in VASP, 6 runs (99 atoms): 274 to 391 s each on 16 vCPUs (AMD EPYC).", "r²SCAN response to a field in VASP, 4 runs (99 atoms): 786 to 1,030 s each on 16 vCPUs (AMD EPYC).", "r²SCAN+rVV10 force constants in VASP, 4 runs (99 atoms): 491 to 570 s each on 16 vCPUs (AMD EPYC).", "r²SCAN+rVV10 elastic constants in VASP, 6 runs (99 atoms): 644 to 953 s each on 16 vCPUs (AMD EPYC, Intel Xeon).", "HSE06 levels in VASP, 4 runs (99 atoms): 134 to 165 s each on 16 vCPUs (AMD EPYC, Intel Xeon).", "r²SCAN optical spectrum in VASP, 4 runs (99 atoms): 348 to 427 s each on 16 vCPUs (AMD EPYC, Intel Xeon)."]}